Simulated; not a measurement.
{"formula": "BaAu2SnS4", "space_group": "C222_1", "property": "electric field gradients and quadrupole couplings", "method": {"name": "r²SCAN+rVV10", "program": "dft", "known_error": "These runs use's own PAW data, which differ from the ground state's."}, "notes": ["The gradients are for atoms at rest. Vzz is the tensor's principal value of largest size. A coupling is the size of eQVzz/h, for the isotope's tabulated quadrupole moment Q (Stone, IAEA, INDC(NDS)-0833, 2021). A site's number counts its element's sites in the structure's order.", "Spin–orbit coupling is left out, which can move the gradients at and beside Au and Sn. In our tests it moved some heavy elements' by next to nothing, and Bi's in Bi₂Se₃ by over half."], "caution": "Some of these results are doubtful; see the notes after them.", "values": {"sites": {"Ba": {"Vzz_1e21_V_per_m2": 5.33, "asymmetry": 0.31, "isotope": "137Ba", "quadrupole_coupling_size_MHz": 30.4, "highest_NQR_line_MHz": 15.5}, "Au": {"Vzz_1e21_V_per_m2": -46.9, "asymmetry": 0.15, "Vzz_axis": "towards a neighbouring S", "isotope": "197Au", "quadrupole_coupling_size_MHz": 620, "highest_NQR_line_MHz": 311}, "Sn": {"Vzz_1e21_V_per_m2": 2.7, "asymmetry": 0.21}, "S1": {"Vzz_1e21_V_per_m2": -12.3, "asymmetry": 0.79, "isotope": "33S", "quadrupole_coupling_size_MHz": 20.7, "highest_NQR_line_MHz": 11.4}, "S2": {"Vzz_1e21_V_per_m2": 12.5, "asymmetry": 0.99, "isotope": "33S", "quadrupole_coupling_size_MHz": 20.9, "highest_NQR_line_MHz": 12.0}}}, "structure": {"cell": {"a": 6.709, "b": 10.987, "c": 10.957}, "sites": [["Ba", "4b", 0, 0.2201, 0.25], ["Au", "8c", 0.003, 0.0932, 0.5971], ["Sn", "4a", 0.4988, 0, 0], ["S", "8c", 0.2152, 0.3222, 0.0055], ["S", "8c", 0.2137, 0.4884, 0.3201]], "relaxed_in": "r²SCAN+rVV10", "starting_structure": "a calculated one from the Open Quantum Materials Database"}, "ground_state": {"method": "r²SCAN+rVV10", "program": "dft", "energy_above_hull_meV_per_atom": 0, "magnetic_order": "none"}, "notes_on_the_results": {"notes": ["Among the atoms of Au, Vzz lies along 4 different directions.", "By Löwdin's projections in the DFT code, Au's d orbitals hold 9.67 electrons, and dxy + dx²−y² − (dxz + dyz)/2 − dz² is +0.22, with z along the axis of Vzz. These counts move charge from anions to cations, so they compare only between sites with like neighbours, and to about 0.03 electron. A positive imbalance makes Vzz more positive, but uneven p orbitals, which aren't counted, often outweigh it.", "The gradient at Au is less sure than the known error says. Those of linear gold(I) were 11 to 38% too small, and those of square-planar gold(III) up to 1.9 mm/s off, most of all where the measured one is near zero.", "Where the asymmetry is near 1, Vzz's sign and axis say little.", "The remaining notes are on the crystal's structure and ground state.", "At its size, the gap in r²SCAN+rVV10 is typically 20 to 40% too narrow, by our tests, and can be under half the real one."]}, "run_times": {"this_property": ["r²SCAN+rVV10 single point with electric field gradients (16 atoms, 108 k-points): 21 s on 4 vCPUs (Intel Xeon).", "r²SCAN+rVV10 single point (16 atoms, 108 k-points): 16 s on 16 vCPUs (AMD EPYC).", "Together these used 5.7 vCPU-minutes."]}}